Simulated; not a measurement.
{"material": "amorphous Ta₂O₅", "defect": "Au in place of Ta", "method": "These results are calculated by density functional theory, in the hybrid HSE06 unless a key names another functional. The film is modelled by 6 periodic cells, with no surface, which were chosen from 8 for a low energy and a wide gap. First the learned potential PET-MAD-S 1.6 quenched them from the melt at about 70 K/ps, with springs to keep hot anions from pairing. r²SCAN then aged each by keeping whichever of over 100 local disturbances lowered it, and r²SCAN+rVV10 relaxed it to zero stress. Plain r²SCAN then relaxed its atoms once more. Each site is a random Ta atom of a cell. The film only relaxes about the defect, and isn't melted or annealed with it, so an impurity that was there during growth may be bonded otherwise. Our plane-wave PAW DFT code relaxed each charge at fixed volume and spin, first in r²SCAN (500 eV) from distorted starts and from the neighbouring charges' structures, and then in HSE06 (450 eV) from the best of those, at Γ. Spin–orbit coupling and zero-point motion are left out. Charged cells have Kumagai and Oba's correction, and vertical levels that of Gake et al., both in our own code, with the film's dielectric constants from perturbation theory in r²SCAN, at Γ in one to three of its cells.", "known_error": "In our tests, mostly on vacancies, H and main-group guests in oxides and nitrides, a site's thermodynamic level in HSE06 moved by 0.05 eV in VASP at the same structures (root mean square), by 0.2 in a cell four times as large, and by 0.2 with 60% more starts, which moved a mean of six sites by 0.1. Most hardly moved, and a few by 1 eV or more. Those starts moved HSE06's vertical levels by 0.4 eV, and formation energies in both HSE06 and r²SCAN by 0.2, apart from two sites in Si₃N₄. Where we compared them, HSE06's gaps of such cells lay from about 1.5 eV under measured ones (SiO₂ and AlN) to about 1 over (Nb₂O₅), so whether a level near an edge is in a real film's gap isn't settled.", "check_against_measurements": "In HSE06, eleven vertical levels in amorphous oxides were 0.9 eV from measured absorption, photoemission and detrapping energies (root mean square), which misses our bar of 0.6, though an absorption also has the attraction that these leave out. The error in a change was 1.2 eV, against 2.1 for predicting none. HSE06's thermodynamic levels in two silicate glasses failed against redox potentials in melts: under 80% of pairs were in order, and changes were worse than predicting none. A melt compensates each charge and these cells don't, and the errors follow the defect's charge, by about 1 eV for each unit.", "definitions": "A level is the Fermi level at which two relaxed charges are equal in energy, whatever barrier lies between them. A vertical level keeps the atoms of its first charge, and has no attraction between electron and hole. Each method's edges are its own highest filled and lowest empty levels of the same cell with nothing added. They can be tail states, and they and the film's own traps can lie on the miscoordinated atoms that a fast quench leaves. U is the level at which a charge gains an electron less that at which it loses one. It is given only at sites where every carrier is on or beside the defect, and the spin on the Au changes in both steps with no bond between anions made or broken, so its mean needn't be the difference of the mean levels. A carrier counts as spread if under about half of it lies in a sphere of 15 atoms' volume. So small a cell can't hold a shallow, hydrogen-like state. A state with no unpaired electron is spin-restricted. Each method has its own state of each charge, which is the lowest that it found, except that one with a spread carrier has to be 0.7 eV lower to count, and one with a carrier trapped elsewhere 0.5 eV. Charges that weren't tried can be lower, as the film itself can trap further carriers. A bond is any contact within 0.45 Å of the covalent radii's sum that no third atom bridges at over 80°. Formation energies have the Fermi level at the method's own valence edge, and exchange atoms with fcc Au and bcc Ta. They leave out what the glass itself gained, where undoing the defect shows a gain. If the Au held all the change, its formal valence would be the charge plus 5. An atom's spin or share is that in its Voronoi cell.", "charges_tried": ["0", "−1", "−2", "−3", "−4"], "site": "1 of 6", "place_angstrom": [8.63, 6.63, 6.84], "bonds_of_the_Ta_that_was_there_in_r2scan": "O at 1.81, O at 1.89, O at 1.93, O at 1.97, O at 2.05 Å", "the_host_cells_atoms_by_number_of_bonds_in_r2scan": {"O": {"2": 53, "3": 22}, "Ta": {"5": 9, "6": 20, "7": 1}}, "structure_before_relaxing_made_from_the_r2scan_host": {"lattice_angstrom": [[11.413, -0.349, -0.217], [-0.349, 11.32, 0.13], [-0.217, 0.13, 11.125]], "positions_angstrom": {"O1": [8.39, 8.03, 9.64], "O2": [5.21, 3.06, 1.51], "O3": [7.69, 10.3, 8.72], "O4": [4.25, 1.83, 8.13], "O5": [6.27, 1.08, 4.28], "O6": [5.85, 6.81, 9.1], "O7": [4.13, 5.44, 6.31], "O8": [10.69, 1.02, 4.06], "O9": [8.63, 0.53, 6.04], "O10": [5.92, 9.08, 10.5], "O11": [3.2, 9.25, 10.87], "O12": [-0.06, 3.34, 7.17], "O13": [9.57, 10.36, 0.02], "O14": [6.86, 10.73, 1.04], "O15": [0.57, 10.47, 2.25], "O16": [1.5, 1.7, 1.94], "O17": [8.65, 8.27, 1.44], "O18": [6.28, 3.87, 9.94], "O19": [6.14, 5.51, 0.68], "O20": [3.11, 7.39, 8.04], "O21": [9.28, 5.94, 2.8], "O22": [1.87, -0.03, 10.65], "O23": [9.98, 3.54, 9.46], "O24": [7.25, 4.32, 3.04], "O25": [9.88, 3.52, 2.8], "O26": [8.43, 2.85, 4.96], "O27": [3.79, 1.83, 3.54], "O28": [4.26, 0.06, 5.82], "O29": [0.79, 9.4, 8.11], "O30": [2.76, 4.32, 2.14], "O31": [4.85, 0.27, 10.2], "O32": [7.99, 2.65, 7.74], "O33": [5.07, 8.6, 1.82], "O34": [8.62, 4.3, 0.26], "O35": [10.56, 4.83, 5.13], "O36": [10.38, 7.06, 7.51], "O37": [-0.1, 9.56, 10.89], "O38": [4.64, -0.11, 1.82], "O39": [7.36, 7.9, 7.12], "O40": [9.51, 7.58, 5.26], "O41": [2.03, 5.76, 4.74], "O42": [10.84, 8.05, 3.03], "O43": [1.51, 5.67, 7.2], "O44": [3.31, 2.27, -0.01], "O45": [3.38, 6.04, 10.67], "O46": [-0.06, 10.22, 5.11], "O47": [5.37, 9.81, 4.08], "O48": [7.79, 2.05, 1.37], "O49": [1.08, 4.5, 9.56], "O50": [0.58, 5.94, 2.25], "O51": [5.66, 3.14, 6.14], "O52": [4.26, 6.37, 3.05], "O53": [8.23, 5.36, 8.29], "O54": [10.3, 0.76, 1.53], "O55": [6.51, 0.71, 7.27], "O56": [1.75, 1.97, 8.68], "O57": [1.31, 8.18, 5.63], "O58": [0.87, 3.44, 4.14], "O59": [4.16, 7.89, 5.22], "O60": [0.0, 1.75, 10.65], "O61": [-0.08, 3.71, 1.16], "O62": [7.08, 7.5, 3.71], "O63": [2.76, 10.75, 8.67], "O64": [1.24, 7.51, 9.92], "O65": [10.34, 6.47, 0.13], "O66": [8.16, 1.45, 9.95], "O67": [2.15, 7.98, 2.87], "O68": [8.76, 9.84, 3.85], "O69": [7.89, 5.47, 5.55], "O70": [9.85, 9.88, 6.76], "O71": [5.2, 9.53, 7.87], "O72": [10.32, 0.97, 8.2], "O73": [2.59, 10.44, 4.03], "O74": [3.85, 4.58, 8.75], "O75": [2.52, 3.27, 6.22], "Ta76": [1.1, 9.34, 3.69], "Ta77": [3.37, 2.61, 1.91], "Ta78": [4.61, 0.02, 3.74], "Ta79": [1.64, 9.44, 9.86], "Ta80": [-0.04, 2.52, 2.77], "Ta81": [3.16, 1.22, 9.7], "Ta82": [8.88, 4.51, 4.22], "Ta83": [5.29, 7.96, 3.55], "Ta84": [5.01, 10.03, 0.52], "Ta85": [5.13, 5.49, 10.12], "Ta86": [-0.27, 8.85, 6.7], "Ta87": [9.63, 10.88, 5.09], "Ta88": [9.72, 8.22, -0.1], "Ta89": [4.08, 3.7, 7.03], "Ta90": [6.92, 3.82, 1.33], "Ta91": [2.92, 6.97, 6.23], "Ta92": [0.11, 2.85, 9.08], "Ta93": [0.8, 4.33, 5.88], "Ta94": [10.36, 4.92, 1.32], "Ta95": [4.39, 11.24, 7.65], "Ta96": [8.16, 3.8, 9.28], "Ta97": [2.38, 6.06, 2.94], "Ta98": [8.56, 0.57, 0.56], "Ta99": [8.53, 0.69, 8.09], "Ta100": [6.61, 8.67, 8.83], "Ta101": [0.32, 0.05, 0.55], "Ta102": [9.0, 7.9, 3.32], "Ta103": [2.12, 6.02, 9.21], "Ta104": [7.01, 1.89, 5.72], "Au105": [8.63, 6.63, 6.84]}}, "gap_in_hse06_ev": 4.85, "gap_in_r2scan_ev": 3.75, "levels": [{"charges": "0/−1", "above_valence_edge_in_hse06_ev": 1.44, "below_conduction_edge_in_hse06_ev": 3.41, "above_valence_edge_in_r2scan_ev": 0.84}, {"charges": "−1/−2", "above_valence_edge_in_hse06_ev": 1.78, "below_conduction_edge_in_hse06_ev": 3.07, "above_valence_edge_in_r2scan_ev": 1.2}, {"charges": "−2/−3", "above_valence_edge_in_hse06_ev": 2.67, "below_conduction_edge_in_hse06_ev": 2.18, "above_valence_edge_in_r2scan_ev": 1.92}, {"charges": "−3/−4", "above_valence_edge_in_hse06_ev": 2.57, "below_conduction_edge_in_hse06_ev": 2.29, "above_valence_edge_in_r2scan_ev": 1.86}, {"charges": "−2/−4", "above_valence_edge_in_hse06_ev": 2.62, "below_conduction_edge_in_hse06_ev": 2.24, "above_valence_edge_in_r2scan_ev": 1.89}], "vertical_levels": [{"from_charge": "0", "to_charge": "−1", "above_valence_edge_in_hse06_ev": 3.22, "below_conduction_edge_in_hse06_ev": 1.63}, {"from_charge": "−1", "to_charge": "0", "above_valence_edge_in_hse06_ev": 0.03, "below_conduction_edge_in_hse06_ev": 4.83}, {"from_charge": "−1", "to_charge": "−2", "above_valence_edge_in_hse06_ev": 2.99, "below_conduction_edge_in_hse06_ev": 1.86}, {"from_charge": "−2", "to_charge": "−1", "above_valence_edge_in_hse06_ev": 0.65, "below_conduction_edge_in_hse06_ev": 4.2}, {"from_charge": "−2", "to_charge": "−3", "above_valence_edge_in_hse06_ev": 4.86, "below_conduction_edge_in_hse06_ev": -0.01, "notes_on_hse06": ["Here it lies within the conduction band."]}, {"from_charge": "−3", "to_charge": "−2", "above_valence_edge_in_hse06_ev": 0.81, "below_conduction_edge_in_hse06_ev": 4.04}, {"from_charge": "−3", "to_charge": "−4", "above_valence_edge_in_hse06_ev": 3.61, "below_conduction_edge_in_hse06_ev": 1.24}, {"from_charge": "−4", "to_charge": "−3", "above_valence_edge_in_hse06_ev": 1.51, "below_conduction_edge_in_hse06_ev": 3.35}], "u_by_charge_in_hse06_ev": {"−1": 0.34, "−2": 0.89, "−3": -0.1}, "states_in_hse06": [{"charge": "0", "unpaired_electrons": 0, "carriers": "on or beside the defect", "lowest_of_the_charges_tried_at_fermi_levels": "below 1.44 eV", "formation_energy_in_r2scan_ev": 12.85, "bonds_of_the_added_Au": "O at 1.94, O at 1.94, O at 1.95, O at 1.96, O at 2.00, O at 2.12 Å", "other_minima": [{"uncorrected_energy_over_this_in_hse06_ev": 0.25, "unpaired_electrons": 2}, {"uncorrected_energy_over_this_in_hse06_ev": 0.61, "unpaired_electrons": 2}], "unpaired_electrons_tried_in_either_method": [0, 2, 4], "starts": {"HSE06": 4, "r²SCAN": 21}, "largest_force_ev_per_angstrom": 0.036, "relaxed_positions_of_atoms_that_moved_over_0.15_angstrom": {"O2": [5.17, 3.17, 1.31], "O3": [7.78, 10.2, 8.57], "O6": [5.85, 6.76, 8.96], "O10": [5.95, 9.08, 10.28], "O16": [1.53, 1.9, 2.2], "O24": [7.13, 4.36, 2.93], "O27": [3.95, 1.86, 3.43], "O35": [10.2, 5.0, 5.5], "O36": [10.49, 7.17, 7.56], "O38": [4.73, -0.25, 1.81], "O39": [7.71, 7.72, 7.15], "O40": [9.69, 7.59, 5.24], "O44": [3.24, 2.13, 0.04], "O53": [8.37, 5.27, 8.11], "O58": [0.61, 3.59, 4.28], "O69": [7.65, 5.56, 5.43], "O71": [5.32, 9.44, 7.68], "O75": [2.34, 3.33, 6.27], "Ta82": [8.58, 4.54, 4.17], "Ta84": [5.14, 9.88, 0.42], "Ta90": [6.9, 3.86, 1.16], "Ta93": [0.65, 4.4, 5.99], "Ta100": [6.75, 8.53, 8.58], "Au105": [9.01, 6.37, 6.58]}}, {"charge": "−1", "unpaired_electrons": 1, "carriers": "on or beside the defect", "lowest_of_the_charges_tried_at_fermi_levels": "above 1.44 eV and below 1.78 eV", "formation_energy_in_r2scan_ev": 13.69, "correction_included_in_hse06_ev": 0.06, "bonds_of_the_added_Au": "O at 1.95, O at 1.96, O at 1.97, O at 1.99, O at 2.19 Å", "atoms_with_most_spin": [{"atom": "O39", "spin": 0.53, "from_the_added_atom_angstrom": 2.2, "bonds": "Ta at 1.90, Au at 2.19 Å"}, {"atom": "Au105", "spin": 0.3}], "other_minima": [{"uncorrected_energy_over_this_in_hse06_ev": 0.76, "unpaired_electrons": 1}], "unpaired_electrons_tried_in_either_method": [1, 3], "starts": {"HSE06": 3, "r²SCAN": 11}, "largest_force_ev_per_angstrom": 0.021, "relaxed_positions_of_atoms_that_moved_over_0.15_angstrom": {"O36": [10.39, 7.29, 7.73], "O40": [9.68, 7.55, 5.32], "Ta100": [6.68, 8.61, 8.68], "Au105": [8.92, 6.47, 6.77]}}, {"charge": "−2", "unpaired_electrons": 0, "carriers": "on or beside the defect", "lowest_of_the_charges_tried_at_fermi_levels": "above 1.78 eV and below 2.62 eV", "formation_energy_in_r2scan_ev": 14.9, "correction_included_in_hse06_ev": 0.27, "bonds_of_the_added_Au": "O at 1.95, O at 1.97, O at 1.98, O at 1.99 Å", "unpaired_electrons_tried_in_either_method": [0, 2], "starts": {"HSE06": 2, "r²SCAN": 11}, "largest_force_ev_per_angstrom": 0.019, "relaxed_positions_of_atoms_that_moved_over_0.15_angstrom": {"O36": [10.46, 7.24, 7.71], "O39": [7.16, 8.1, 6.95], "O40": [9.71, 7.5, 5.28], "Ta100": [6.7, 8.58, 8.57], "Au105": [8.99, 6.39, 6.75]}}, {"charge": "−3", "unpaired_electrons": 1, "carriers": "on or beside the defect", "formation_energy_in_r2scan_ev": 16.82, "correction_included_in_hse06_ev": 0.36, "bonds_of_the_added_Au": "O at 1.99, O at 2.04, O at 2.08 Å", "atoms_with_most_spin": [{"atom": "Au105", "spin": 0.56}, {"atom": "O39", "spin": 0.2, "from_the_added_atom_angstrom": 2.1, "bonds": "Ta at 1.82, Au at 2.08 Å"}], "unpaired_electrons_tried_in_either_method": [1], "starts": {"HSE06": 1, "r²SCAN": 12}, "largest_force_ev_per_angstrom": 0.027, "relaxed_positions_of_atoms_that_moved_over_0.15_angstrom": {"O2": [5.32, 3.02, 1.76], "O8": [10.43, 1.16, 3.95], "O11": [3.19, 9.25, 10.71], "O15": [0.77, 10.64, 2.14], "O16": [1.56, 1.83, 2.07], "O17": [8.34, 7.99, 1.35], "O18": [6.24, 3.8, 10.17], "O21": [9.57, 6.01, 2.6], "O24": [7.41, 4.49, 2.97], "O25": [9.98, 3.67, 2.8], "O26": [8.26, 3.31, 5.15], "O27": [3.66, 1.88, 3.9], "O29": [0.7, 9.53, 8.09], "O30": [2.97, 4.22, 2.36], "O33": [4.73, 8.97, 1.89], "O36": [10.57, 6.97, 7.14], "O38": [4.29, 0.44, 1.97], "O39": [7.15, 7.82, 7.07], "O40": [10.69, 7.95, 4.37], "O42": [10.56, 8.48, 2.06], "O46": [0.05, 10.61, 4.96], "O47": [5.33, 9.99, 4.14], "O50": [0.79, 5.79, 1.89], "O52": [4.15, 6.65, 2.87], "O53": [8.0, 5.29, 8.52], "O56": [1.8, 2.1, 8.77], "O57": [1.56, 8.22, 5.83], "O59": [4.31, 7.82, 5.25], "O61": [-0.19, 3.57, 1.09], "O62": [6.99, 7.8, 3.46], "O65": [10.37, 6.42, -0.02], "O67": [1.76, 7.86, 2.99], "O69": [8.57, 6.49, 4.76], "O70": [9.73, 9.7, 6.51], "O73": [2.51, 10.22, 3.96], "Ta76": [0.76, 9.32, 3.53], "Ta77": [3.51, 2.38, 2.1], "Ta78": [4.33, 0.02, 3.84], "Ta82": [9.05, 4.72, 4.16], "Ta83": [5.21, 8.2, 3.55], "Ta84": [5.04, 9.93, 0.31], "Ta88": [9.67, 8.17, 0.06], "Ta94": [10.45, 4.91, 1.17], "Ta100": [6.74, 8.57, 8.67], "Au105": [8.28, 6.1, 6.73]}}, {"charge": "−4", "unpaired_electrons": 0, "carriers": "on or beside the defect", "lowest_of_the_charges_tried_at_fermi_levels": "above 2.62 eV", "formation_energy_in_r2scan_ev": 18.67, "correction_included_in_hse06_ev": 0.79, "bonds_of_the_added_Au": "O at 2.01, O at 2.01, O at 2.36 Å", "unpaired_electrons_tried_in_either_method": [0, 2], "starts": {"HSE06": 1, "r²SCAN": 14}, "largest_force_ev_per_angstrom": 0.018, "relaxed_positions_of_atoms_that_moved_over_0.15_angstrom": {"O2": [5.31, 3.03, 1.79], "O8": [10.4, 1.15, 3.97], "O11": [3.17, 9.26, 10.7], "O13": [9.45, 10.29, 0.08], "O14": [6.74, 10.83, 1.07], "O15": [0.76, 10.63, 2.14], "O16": [1.54, 1.83, 2.07], "O17": [8.34, 7.97, 1.34], "O18": [6.22, 3.78, 10.2], "O21": [9.58, 5.99, 2.61], "O24": [7.42, 4.5, 2.97], "O25": [9.98, 3.66, 2.82], "O26": [8.3, 3.16, 5.03], "O27": [3.64, 1.87, 3.92], "O28": [4.13, 0.01, 5.92], "O29": [0.7, 9.52, 8.09], "O30": [2.96, 4.21, 2.37], "O33": [4.68, 8.99, 1.89], "O35": [10.72, 4.83, 5.08], "O36": [10.57, 6.96, 7.18], "O38": [4.27, 0.44, 1.99], "O39": [7.13, 8.07, 7.01], "O40": [10.67, 7.94, 4.38], "O42": [10.56, 8.46, 2.06], "O46": [0.04, 10.61, 4.93], "O47": [5.31, 9.98, 4.14], "O50": [0.78, 5.77, 1.89], "O52": [4.14, 6.65, 2.85], "O53": [7.87, 5.16, 8.41], "O56": [1.79, 2.13, 8.78], "O57": [1.54, 8.2, 5.84], "O59": [4.29, 7.81, 5.23], "O61": [-0.21, 3.55, 1.1], "O62": [6.96, 7.81, 3.41], "O67": [1.74, 7.85, 3.0], "O69": [8.54, 6.51, 4.7], "O70": [9.75, 9.7, 6.52], "O71": [5.15, 9.6, 8.08], "O73": [2.5, 10.21, 3.96], "Ta76": [0.74, 9.31, 3.53], "Ta77": [3.49, 2.36, 2.12], "Ta78": [4.31, 0.01, 3.87], "Ta79": [1.55, 9.53, 9.76], "Ta82": [9.04, 4.73, 4.22], "Ta83": [5.19, 8.19, 3.53], "Ta84": [5.03, 9.93, 0.31], "Ta86": [-0.24, 8.72, 6.61], "Ta88": [9.67, 8.16, 0.05], "Ta94": [10.42, 4.88, 1.18], "Ta96": [8.07, 3.7, 9.39], "Ta100": [6.75, 8.57, 8.65], "Au105": [8.12, 5.97, 6.59]}}]}